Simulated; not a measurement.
{"formula": "Ce5Si4", "space_group": "P4_12_12", "property": "orbital make-up of the electronic states", "method": {"name": "r²SCAN, with Löwdin's projections of the states", "program": "our DFT code", "known_error": "In our tests on 61 crystals, our DFT code and VASP agreed within 0.05 eV on a centre and 1 point on a share nine times in ten, but another choice of orbitals often changes a share by 10 to 60% of itself, and typically moves a centre by 0.1 eV, or by 0.3 for an early metal's d and 0.7 for a metal's p."}, "notes": ["Our DFT code projects the states on free atoms' orbitals, made orthogonal by Löwdin's method, and our own script averages over energy, so counts and shares are approximate.", "A shell's centre is the mean energy of the middle 80% of its filled states, over all its element's atoms, and its marks are the means around their 10% and 90% points. Its count includes its share of the bonds, so a formally empty shell has one too.", "Energies are from the Fermi level, and states are counted down to −12 eV, or −17 for Ce 5d and Si 3p. A shell may have gaps between its marks, so its centre is a mean and needn't be a level. Weight in a distant band can pull a mark far out, and the centre too.", "Densities of states are of both spins, and are converged to about 5%, except beside narrow peaks and in dips. Those at the Fermi level are averaged over about 0.1 eV, so beside a steep edge they take in its tail.", "The rest of the states lies in shells that aren't named, such as most elements' outer s, or in no orbital, as between the atoms. Most metals' empty p shells aren't projected on, so their neighbours' counts and shares take in part of that weight.", "The d shell of Ce is wide enough to take in part of the neighbours' states, so its weight in the filled states and at the Fermi level can be too high.", "These states are calculated without spin–orbit coupling, which would split Ce 4f.", "The remaining notes are on the crystal's structure and ground state.", "r²SCAN leaves the 4f electron of trivalent Ce at the Fermi level, which can make an insulator a metal. A partly filled 4f shell has several states in r²SCAN, and a calculation can end in one that is up to 0.1 eV per atom above the lowest.", "r²SCAN can give a metal moments that are too large, or that the real one lacks, and can choose the wrong order."], "values": {"filled_shells": {"Ce 5d": {"electrons_per_atom": 2.2, "centre_eV": -1.89, "lower_mark_eV": -6.0, "upper_mark_eV": -0.3}, "Ce 4f": {"electrons_per_atom": 1.1, "centre_eV": -0.38, "lower_mark_eV": -1.4, "upper_mark_eV": -0.1}, "Si 3p": {"electrons_per_atom": 2.8, "centre_eV": -2.1, "lower_mark_eV": -4.2, "upper_mark_eV": -0.9}}, "states_at_the_fermi_level_per_eV_per_atom": 1.3, "mean_states_per_eV_per_atom_in_ranges_from_the_fermi_level": {"−1.5 to 0 eV": 1.05, "−0.3 to 0 eV": 1.37, "0 to 0.3 eV": 1.02, "0 to 1.5 eV": 3.16}, "shares_at_the_fermi_level_percent": {"Ce 4f": 49, "Ce 5d": 40, "Si 3p": 6, "the rest": 4}, "states_at_the_fermi_level_per_eV_per_atom_of_its_element": {"Ce 5d": 0.94, "Ce 4f": 1.15, "Si 3p": 0.18}}, "structure": {"cell": {"a": 7.927, "c": 15.023}, "sites": [["Ce", "4a", 0.1877, 0.1877, 0], ["Ce", "8b", 0.0094, 0.1295, 0.6254], ["Ce", "8b", 0.0072, 0.6301, 0.7034], ["Si", "8b", 0.0765, 0.2916, 0.8076], ["Si", "8b", 0.161, 0.795, 0.9459]], "relaxed_in": "r²SCAN", "starting_structure": "a calculated one from the Materials Project"}, "ground_state": {"method": "r²SCAN", "program": "our DFT code", "energy_above_hull_meV_per_atom": 0, "magnetic_order": "ferromagnetic"}, "notes_on_the_results": {"notes": ["Within 1.5 eV of the Fermi level the density of states, per eV and atom and averaged over about 0.1 eV, is highest (6.74) at the upper end of that range. Within 1.5 eV of the Fermi level it is lowest (0.64) at −0.95 eV."]}, "run_times": {"this_property": ["Our DFT code, r²SCAN single point with density of states, with its SCF unconverged (36 atoms, 75 k-points, 405-point k-mesh for the density of states, spin-polarised): 12 min on 16 vCPUs (AMD EPYC).", "Our DFT code, r²SCAN single point with density of states (36 atoms, 75 k-points, 405-point k-mesh for the density of states, spin-polarised): 24 min on 32 vCPUs (AMD EPYC).", "Together these used 16 vCPU-hours."]}}